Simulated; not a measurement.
{"formula": "CoZr4S8", "space_group": "C2/m", "property": "orbital make-up of the electronic states", "method": {"name": "r²SCAN, with Löwdin's projections of the states", "program": "our DFT code", "known_error": "In our tests on 61 crystals, our DFT code and VASP agreed within 0.05 eV on a centre and 1 point on a share nine times in ten, but another choice of orbitals often changes a share by 10 to 60% of itself, and typically moves a centre by 0.1 eV, or by 0.3 for an early metal's d and 0.7 for a metal's p."}, "notes": ["Our DFT code projects the states on free atoms' orbitals, made orthogonal by Löwdin's method, and our own script averages over energy, so counts and shares are approximate.", "A shell's centre is the mean energy of the middle 80% of its filled states, over all its element's atoms, and its marks are the means around their 10% and 90% points. Its count includes its share of the bonds, so a formally empty shell has one too.", "Energies are from the Fermi level, and states are counted down to −12 eV, or −17 for Zr 4d and S 3p. A shell may have gaps between its marks, so its centre is a mean and needn't be a level. Weight in a distant band can pull a mark far out, and the centre too.", "Densities of states are of both spins, and are converged to about 5%, except beside narrow peaks and in dips. Those at the Fermi level are averaged over about 0.1 eV, so beside a steep edge they take in its tail.", "The rest of the states lies in shells that aren't named, such as most elements' outer s, or in no orbital, as between the atoms. Most metals' empty p shells aren't projected on, so their neighbours' counts and shares take in part of that weight.", "The remaining notes are on the crystal's structure and ground state.", "Without a U, r²SCAN can turn an insulating sulfide or selenide with moments into a metal, as r²SCAN did GaV₄S₈ in our tests, though most such metals had no gap in HSE06 either.", "r²SCAN can give a metal moments that are too large, or that the real one lacks, and can choose the wrong order.", "r²SCAN puts the magnetic metals Cr, Fe and Co too low in energy beside many of their compounds, so this crystal's energy above the hull may be too high."], "structure": {"cell": {"a": 11.631, "b": 7.277, "c": 8.56, "beta": 132.68}, "sites": [["Co", "2a", 0, 0, 0], ["Zr", "4h", 0, 0.2547, 0.5], ["Zr", "4i", 0.2594, 0, 0.0031], ["S", "4i", 0.037, 0, 0.3254], ["S", "4i", 0.4516, 0, 0.6625], ["S", "8j", 0.2025, 0.2415, 0.1649]], "relaxed_in": "r²SCAN", "starting_structure": "a guess, made by putting other elements into another crystal's structure, and relaxing or resizing it with learned potentials"}, "values": {"filled_shells": {"Co 3d": {"electrons_per_atom": 7.7, "centre_eV": -2.07, "lower_mark_eV": -4.7, "upper_mark_eV": -0.9}, "Zr 4d": {"electrons_per_atom": 2.7, "centre_eV": null, "lower_mark_eV": null, "upper_mark_eV": -1.4}, "S 3p": {"electrons_per_atom": 4.6, "centre_eV": -4.03, "lower_mark_eV": -5.7, "upper_mark_eV": -2.3}}, "states_at_the_fermi_level_per_eV_per_atom": 0.32, "mean_states_per_eV_per_atom_in_ranges_from_the_fermi_level": {"−1.5 to 0 eV": 0.26, "−0.3 to 0 eV": 0.22, "0 to 0.3 eV": 0.41, "0 to 1.5 eV": 0.52}, "shares_at_the_fermi_level_percent": {"Zr 4d": 69, "S 3p": 17, "Co 3d": 6, "the rest": 7}, "states_at_the_fermi_level_per_eV_per_atom_of_its_element": {"Co 3d": 0.27, "Zr 4d": 0.72, "S 3p": 0.09}}, "ground_state": {"method": "r²SCAN", "program": "our DFT code", "energy_above_hull_meV_per_atom": 19, "magnetic_order": "ferromagnetic"}, "notes_on_the_results": {"notes": ["Part of Zr 4d lies far down, among the s bands, which pull its lower mark down to −11.0 eV, and can pull its centre too, which comes out at −4.51 eV, so neither is given as a value.", "Within 1.5 eV of the Fermi level the density of states, per eV and atom and averaged over about 0.1 eV, is highest (0.72) at −0.95 eV. It stays above half of that from −1.23 to −0.83 eV. Unaveraged, it is under 0.002, as in a gap or a very light band, from about −0.78 to −0.48 eV."]}, "run_times": {"this_property": ["Our DFT code, r²SCAN single point with density of states (13 atoms, 7×7×7 k-mesh, 12×12×12 k-mesh for the density of states, spin-polarised): 1.8 min on 16 vCPUs (AMD EPYC)."]}}